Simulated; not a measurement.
{"formula": "Ca3Al2Sb4", "space_group": "Pnnm", "property": "refractive index and optical absorption", "method": {"name": "r²SCAN+rVV10 by independent particles, moved to HSE06's gap, without excitons, local fields, phonons or spin–orbit coupling", "program": "dft", "known_error": "In our tests on 54 crystals with direct gaps over 1.2 eV, it missed the refractive index measured below the gap by 3% on average, while Abbe numbers were about a quarter too high, and absorption near the edge was often only half the measured."}, "notes": ["If p, d or f levels of Sb form a band edge, spin–orbit coupling mixes them, which can brighten a weak or forbidden transition, though not one that parity forbids, and can shrink the spread between polarisations.", "The remaining notes are on the crystal's structure and ground state.", "The ground state's two gaps alone don't show whether spin–orbit coupling has inverted the bands.", "With spin–orbit coupling a gap in r²SCAN+rVV10 is usually too narrow, unless the bands are inverted, so it needn't be nearer the real one than the gap without."], "caution": "Some of these results are doubtful; see the notes after them.", "structure": {"cell": {"a": 6.927, "b": 16.822, "c": 4.467}, "sites": [["Ca", "2a", 0, 0, 0], ["Ca", "4g", 0.2746, 0.1964, 0], ["Al", "4g", 0.1366, 0.4138, 0], ["Sb", "4g", 0.2385, 0.833, 0], ["Sb", "4g", 0.2437, 0.5679, 0]], "relaxed_in": "r²SCAN+rVV10", "starting_structure": "a calculated one from the Alexandria database"}, "values": {"refractive_index_at_long_wavelengths": 3.27, "electronic_permittivity": 10.7, "refractive_index_at_589_nm": 4.0, "refractive_index_at_589_nm_by_polarisation": {"along a": 3.83, "along b": 4.11, "along c": 4.05}, "birefringence_at_long_wavelengths": 0.124, "birefringence_at_589_nm": 0.28, "abbe_number": null, "onset_of_direct_absorption_at_1_per_μm_eV": 1.27, "onset_above_band_gap_eV": 0.69, "onset_of_direct_absorption_at_10_per_μm_eV": 2.37, "direct_absorption_at_589_nm_per_μm": 5.0, "efficiency_of_an_ideal_solar_cell_0.5_μm_thick_by_direct_absorption_percent": 11.3}, "ground_state": {"method": "r²SCAN+rVV10", "program": "dft", "energy_above_hull_meV_per_atom": 4, "magnetic_order": "none"}, "notes_on_the_results": {"notes": ["Every transition is moved up by 0.20 eV, which makes the least direct gap 0.58 eV, as in HSE06. That is also its band gap.", "The transition across r²SCAN+rVV10's least direct gap, at Γ, is weak: its Kane energy 2|p|²/m is 0.05 eV, as a mean over polarisations (0.00 along a, 0.14 along b and 0.00 along c). The first transition at that point whose mean Kane energy is 1 eV or more lies 1.82 eV higher.", "Direct absorption that is under 1 per μm, but can still matter in a thick piece, begins at the least direct gap of 0.58 eV.", "Some polarisation reaches 1 per μm at 0.89 eV, and at 1.54 eV all of them do, a spread of 0.65 eV. By axis, it is first reached at 0.89 eV along a, 1.28 eV along b and 1.54 eV along c. In between, the strongest absorption falls back to 1.2 per μm, at 1.29 eV.", "Up to 8 eV, the mean ε₂, smoothed, has a peak of 22 at 3.4 eV.", "Light of 589 nm lies above the direct gap, so the index there is the real part of a complex one, which we haven't tested and which can change fast with the wavelength. The mean index rises by 0.6987 from 656 to 486 nm, for an Abbe number of 4.3, which doesn't count, since the crystal absorbs at or near those wavelengths.", "Sunlight (AM1.5G) offers 63.3 mA/cm² above the band gap of 0.58 eV, of which a film 500 nm thick on a mirror, with no reflection at its front, absorbs 40.8. With only the radiative loss of a perfect absorber with that gap, a film's efficiency would be 11.3%.", "Spin–orbit coupling, which is left out, narrows the least direct gap by 0.15 eV, and may move the onsets by as much.", "The onsets share the error of HSE06's gap. In our tests on 27 semiconductors to which it gave under 1 eV, HSE06 missed the measured gap by 0.2 eV on average.", "The remaining notes are on the crystal's structure and ground state.", "Learned potentials relaxed some other structures of this formula and put them higher, and DFT didn't calculate them, so one may still be lower.", "In r²SCAN+rVV10, a gap as narrow as this crystal's is often half the real one, or less."]}, "run_times": {"this_property": ["HSE06 single point with band energies (18 atoms, 30 k-points, bands at 2 k-points): 32 s on 32 vCPUs (AMD EPYC).", "r²SCAN+rVV10 single point with independent-particle optics, 2 runs (18 atoms, 80 k-points): 35 s (1 k-point for the optics, 54 empty bands) and 6.4 min (122 empty bands) on 16 vCPUs (AMD EPYC).", "Together these used 2.2 vCPU-hours."]}}